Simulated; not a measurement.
{"subject": "Diffusion of P in place of Al, with one Al vacancy, along the (101)[010] symmetric tilt boundary of CuAl2 (θ phase)", "series": ["Vacancies, alone or with a guest, diffusing along the (101)[010] symmetric tilt boundary of CuAl2 (θ phase), in which the moving element changes", "Diffusion of P in place of Al, with one Al vacancy, along grain boundaries of CuAl2 (θ phase), in which the boundary changes"], "method": "Plane-wave PAW r²SCAN, at a cutoff of 450 eV, with no spin–orbit coupling, zero-point energy, tunnelling or entropy. The periodic cell has 168 sites and one defect, 9.8 Å from its images. Its size is fixed, as are the atoms at its second boundary, 13.3 Å away. The perfect crystal's cell has 96 sites, and meshes that are about as dense. A learned potential proposed the defect's forms and the hops between them, some of several atoms at once, within about 4.5 Å of the boundary. An optimiser of ours then relaxed on r²SCAN's forces the forms that might be lowest, and the forms and saddles of the lowest routes, aiming at 0.03 eV/Å, on 4 k-points and with a Gaussian smearing of 0.25 eV. Those runs had no spin. It passed by those of the host's hops that the potential, corrected by the case's DFT results, put about 0.3 eV or more under their route's top. Hops in which atoms pass from site to site in a ring round the cell, or that take an antisite about half its width from the rest of the defect, were left out. Each relaxed hop was traced from end to end, in steps that move no atom by more than about 1 Å, so a short one may have no points but its ends and its top. No frequencies were calculated. Each energy is a single point on 23 k-points, with a search for lower electronic states, extrapolated from a smearing of 0.15 eV. There the program solves a few k-points and interpolates to the rest, and the search's trials take a coarser mesh. The other methods are such single points on r²SCAN's deciding structures, on 23 k-points, scaled to their own volume of CuAl2: PBEsol (360 eV, lengths × 1.0011) and RPBE (360 eV, lengths × 1.0199). Lengths, charges and moments are r²SCAN's. A route is a chain of hops that carries P on without end, at least partly along the named direction, and its migration barrier is its highest point over that defect's lowest form. A guest and its vacancy or extra atom travel together, within about half the cell's width, so routes on which they part are left out. Of the host's atoms only Al was sent from site to site, so forms and routes with antisites weren't sought, though any that turned up count. They could raise or lower the barrier. Each migration barrier counts from the lowest state in its own cell, so where the boundary binds the mover it can have a higher one than the crystal and still carry more.", "known_errors": "In random cases without a gap, a second search, twice as hard and on another potential, changed the easiest direction's value by 0.03 eV on average (2% of the mean value), and by over 0.1 eV in 4 of 32, and the other direction's by 0.02 eV on average (1% of the mean value), and by over 0.1 eV in 3 of 32. In tests, mostly of metals' grain boundaries, a new search in a cell of about twice the area changed the easiest direction's value by 0.15 eV on average (8% of the mean value), and by over 0.1 eV in 7 of 12, and the other direction's by 0.13 eV on average (6% of the mean value), and by over 0.1 eV in 3 of 11. One ordered boundary or interface at 0 K isn't a real one, which is more disordered and has many routes. ", "lab_check": "Too few measurements could be compared to pass or fail our migration barriers in conducting compounds. The mean error of r²SCAN was 1.56 eV for 3 loosely measured activation energies of guests in films of TiN (205% of their size, with all of ours too high). Such measurements disagree widely, and a film may have open gaps between its grains.", "clean_boundary": {"method": "r²SCAN", "crystal": "θ phase", "disorientation_deg": 77.37, "energy_J_m2": 0.232, "excess_volume_A": 0.16, "work_of_separation_J_m2": 2.21, "roomiest_hole_radius_A": 1.97, "roomiest_hole_radius_in_the_bulk_A": 1.85, "repeat_in_coincidence_cells": 1, "found_by": "A search of 2,770 trials on interatomic potentials, ranked by the learned PET-MAD, varied the grains' slide, the boundary's number of atoms and its repeat, at the crystal's composition. r²SCAN relaxed the lowest candidates, and this is the lowest of those that ended soundly, or the simplest that ties with it. Another form lies within 3% of its energy."}, "in_the_perfect_crystal": [{"defect": "P in place of Al, with one Al vacancy", "searched": {"PET-MAD": {"starts": 122, "forms": 37, "paths": 229}, "r²SCAN": {"forms": 7, "paths": 2, "further_tops_looked_at": 6}}, "forms": [{"form": "A", "P": {"neighbours_A": {"Cu": [2.34, 2.35], "Al": [2.42, 2.43, 2.44]}, "next_atom_beyond_those_A": 3.18, "Voronoi_volume_A3": 16.7, "from_the_nearest_Al_site_A": 0.93, "Bader_charge_e": -1.66}, "emptiest_Al_site_before_it_was_emptied": {"neighbours_A": {"Cu": [2.56, 2.56, 2.56, 2.56], "Al": [2.7, 2.85, 2.85, 3.07, 3.07, 3.07, 3.07, 3.19, 3.19, 3.19, 3.19]}, "next_atom_beyond_those_A": 4.24, "Voronoi_volume_A3": 15.6}, "nearest_atom_to_that_site_now_A": 2.42, "P_to_that_A": 2.42, "over_the_lowest_form_eV": {"r²SCAN": 0.0}}, {"form": "B", "P": {"neighbours_A": {"Cu": [2.31, 2.42], "Al": [2.38, 2.42, 2.57]}, "next_atom_beyond_those_A": 3.08, "Voronoi_volume_A3": 17.2, "from_the_nearest_Al_site_A": 0.98, "Bader_charge_e": -1.51}, "emptiest_Al_site_before_it_was_emptied": {"neighbours_A": {"Cu": [2.56, 2.56, 2.56, 2.56], "Al": [2.7, 2.85, 2.85, 3.07, 3.07, 3.07, 3.07, 3.19, 3.19, 3.19, 3.19]}, "next_atom_beyond_those_A": 4.24, "Voronoi_volume_A3": 15.6}, "nearest_atom_to_that_site_now_A": 2.18, "P_to_that_A": 2.18, "over_the_lowest_form_eV": {"r²SCAN": 0.18}}, {"form": "C", "P": {"neighbours_A": {"Cu": [2.41, 2.48, 2.56, 2.58], "Al": [2.49, 2.72]}, "next_atom_beyond_those_A": 3.04, "Voronoi_volume_A3": 16.0, "from_the_nearest_Al_site_A": 0.2, "Bader_charge_e": -1.13}, "emptiest_Al_site_before_it_was_emptied": {"neighbours_A": {"Cu": [2.56, 2.56, 2.56, 2.56], "Al": [2.7, 2.85, 2.85, 3.07, 3.07, 3.07, 3.07, 3.19, 3.19, 3.19, 3.19]}, "next_atom_beyond_those_A": 4.24, "Voronoi_volume_A3": 15.6}, "nearest_atom_to_that_site_now_A": 2.54, "P_to_that_A": 2.88, "over_the_lowest_form_eV": {"r²SCAN": 0.23}}, {"form": "D", "P": {"neighbours_A": {"Cu": [2.42, 2.42, 2.58, 2.61], "Al": [2.48, 2.85, 2.89]}, "next_atom_beyond_those_A": 3.03, "Voronoi_volume_A3": 15.4, "from_the_nearest_Al_site_A": 0.14, "Bader_charge_e": -1.12}, "emptiest_Al_site_before_it_was_emptied": {"neighbours_A": {"Cu": [2.56, 2.56, 2.56, 2.56], "Al": [2.7, 2.85, 2.85, 3.07, 3.07, 3.07, 3.07, 3.19, 3.19, 3.19, 3.19]}, "next_atom_beyond_those_A": 4.24, "Voronoi_volume_A3": 15.6}, "nearest_atom_to_that_site_now_A": 2.56, "P_to_that_A": 3.06, "over_the_lowest_form_eV": {"r²SCAN": 0.23}}], "main_hops": [{"hop": 1, "between_forms": ["B", "C"], "atoms_that_move_A": [["P", 2.01]], "P_at_the_top": {"neighbours_A": {"Cu": [2.25], "Al": [2.36, 2.36, 2.65, 2.66]}, "next_atom_beyond_those_A": 3.07, "Voronoi_volume_A3": 18.1, "Bader_charge_e": -1.61}, "top_over_its_two_ends_eV": {"r²SCAN": [0.16, 0.11]}, "top_over_the_lowest_form_eV": {"r²SCAN": 0.33}}, {"hop": 2, "between_forms": ["B", "D"], "atoms_that_move_A": [["Al", 2.8], ["P", 0.98]], "P_at_the_top": {"neighbours_A": {"Cu": [2.38, 2.45], "Al": [2.46, 2.46, 2.49, 2.63]}, "next_atom_beyond_those_A": 3.0, "Voronoi_volume_A3": 16.0, "Bader_charge_e": -1.69}, "top_over_its_two_ends_eV": {"r²SCAN": [0.74, 0.69]}, "top_over_the_lowest_form_eV": {"r²SCAN": 0.92}}], "lowest_route_in_any_direction": {"hops_in_a_repeat": 8, "repeat_A": 4.8, "highest_hop": 2, "migration_barrier_eV": {"r²SCAN": 0.92, "PBEsol": 0.83, "RPBE": 0.81}}}], "at_the_boundary": [{"defect": "P in place of Al, with one Al vacancy", "searched": {"PET-MAD": {"starts": 579, "forms": 283, "paths": 1033}, "r²SCAN": {"forms": 13, "paths": 9, "further_tops_looked_at": 20}}, "forms": [{"form": "A", "P": {"height_A": 1.63, "neighbours_A": {"Cu": [2.29, 2.38], "Al": [2.41, 2.44, 2.57]}, "next_atom_beyond_those_A": 3.12, "Voronoi_volume_A3": 17.1, "from_the_nearest_Al_site_A": 1.06}, "emptiest_Al_site_before_it_was_emptied": {"height_A": 0.0, "neighbours_A": {"Cu": [2.4, 2.4, 2.46, 2.64], "Al": [2.68, 2.68, 2.9, 2.9, 2.98]}, "next_atom_beyond_those_A": 3.03, "Voronoi_volume_A3": 14.5}, "nearest_atom_to_that_site_now_A": 2.12, "P_to_that_A": 2.12, "over_the_lowest_form_eV": {"r²SCAN": 0.0}}, {"form": "B", "P": {"height_A": 0.0, "neighbours_A": {"Cu": [2.35, 2.35, 2.35, 2.42], "Al": [2.55, 2.55]}, "next_atom_beyond_those_A": 3.61, "Voronoi_volume_A3": 17.6, "from_the_nearest_Al_site_A": 0.69}, "emptiest_Al_site_before_it_was_emptied": {"height_A": 0.0, "neighbours_A": {"Cu": [2.4, 2.4, 2.46, 2.64], "Al": [2.68, 2.68, 2.9, 2.9, 2.98]}, "next_atom_beyond_those_A": 3.03, "Voronoi_volume_A3": 14.5}, "nearest_atom_to_that_site_now_A": 2.33, "P_to_that_A": 2.43, "over_the_lowest_form_eV": {"r²SCAN": 0.23}}, {"form": "C", "P": {"height_A": 0.01, "neighbours_A": {"Cu": [2.35, 2.36], "Al": [2.44, 2.44]}, "next_atom_beyond_those_A": 3.15, "Voronoi_volume_A3": 17.1, "from_the_nearest_Al_site_A": 0.64}, "emptiest_Al_site_before_it_was_emptied": {"height_A": 0.0, "neighbours_A": {"Cu": [2.48, 2.53, 2.72, 2.72], "Al": [2.96, 2.96, 2.98, 2.99, 2.99, 3.05]}, "next_atom_beyond_those_A": 3.19, "Voronoi_volume_A3": 17.3}, "nearest_atom_to_that_site_now_A": 2.2, "P_to_that_A": 5.02, "host_atoms_well_off_their_sites": 1, "over_the_lowest_form_eV": {"r²SCAN": 0.58}}, {"form": "D", "P": {"height_A": 0.01, "neighbours_A": {"Cu": [2.36, 2.38], "Al": [2.47, 2.48]}, "next_atom_beyond_those_A": 3.03, "Voronoi_volume_A3": 17.0, "from_the_nearest_Al_site_A": 0.49}, "emptiest_Al_site_before_it_was_emptied": {"height_A": 1.57, "neighbours_A": {"Cu": [2.56, 2.58, 2.58, 2.59], "Al": [2.9, 2.9, 2.96, 2.99, 3.03, 3.08, 3.09, 3.14, 3.19, 3.25, 3.25]}, "next_atom_beyond_those_A": 4.18, "Voronoi_volume_A3": 16.3}, "nearest_atom_to_that_site_now_A": 2.15, "P_to_that_A": 4.85, "host_atoms_well_off_their_sites": 1, "over_the_lowest_form_eV": {"r²SCAN": 0.6}}], "main_hops": [{"hop": 1, "between_forms": ["one that isn't listed", "one that isn't listed"], "atoms_that_move_A": [["Al", 2.97]], "Al_at_the_top": {"height_A": 1.96, "neighbours_A": {"Cu": [2.35, 2.43, 2.88], "Al": [2.53, 2.76, 2.79, 2.98]}, "next_atom_beyond_those_A": 3.09, "Voronoi_volume_A3": 18.4}, "top_over_the_lowest_form_eV": {"r²SCAN": 0.81}}, {"hop": 2, "between_forms": ["one that isn't listed", "one that isn't listed"], "atoms_that_move_A": [["Al", 3.26]], "Al_at_the_top": {"height_A": 1.14, "neighbours_A": {"P": [2.38], "Al": [2.59, 2.71, 2.74], "Cu": [2.76, 3.01]}, "next_atom_beyond_those_A": 3.17, "Voronoi_volume_A3": 18.9}, "top_over_the_lowest_form_eV": {"r²SCAN": 0.83}}, {"hop": 3, "between_forms": ["B", "D"], "atoms_that_move_A": [["Al", 2.08], ["P", 1.17]], "P_at_the_top": {"height_A": 0.01, "neighbours_A": {"Cu": [2.29, 2.36, 2.37, 2.4], "Al": [2.55, 2.56]}, "next_atom_beyond_those_A": 3.59, "Voronoi_volume_A3": 17.5}, "top_over_its_two_ends_eV": {"r²SCAN": [0.63, 0.27]}, "top_over_the_lowest_form_eV": {"r²SCAN": 0.86}}, {"hop": 4, "between_forms": ["C", "D"], "atoms_that_move_A": [["Al", 2.31], ["Al", 1.26], ["Al", 0.96]], "Al_at_the_top": {"height_A": 1.06, "neighbours_A": {"Cu": [2.39, 2.42], "Al": [2.62, 2.69, 2.71, 2.78, 2.99]}, "next_atom_beyond_those_A": 3.04, "Voronoi_volume_A3": 17.5}, "top_over_its_two_ends_eV": {"r²SCAN": [0.32, 0.31]}, "top_over_the_lowest_form_eV": {"r²SCAN": 0.9}}], "lowest_route_along_[010]": {"hops_in_a_repeat": 9, "repeat_A": {"[010]": 3.0, "[-101]": 3.84}, "highest_hop": 4, "migration_barrier_eV": {"r²SCAN": 0.9, "PBEsol": 1.15, "RPBE": 0.88}}, "lowest_route_along_[-101]": {"hops_in_a_repeat": 9, "repeat_A": {"[010]": 3.0, "[-101]": 3.84}, "highest_hop": 4, "migration_barrier_eV": {"r²SCAN": 0.9, "PBEsol": 1.15, "RPBE": 0.88}}}], "result": {"in the perfect crystal": {"migration_barrier_eV": {"r²SCAN": 0.92, "PBEsol": 0.83, "RPBE": 0.81}}, "along [010]": {"migration_barrier_eV": {"r²SCAN": 0.9, "PBEsol": 1.15, "RPBE": 0.88}}, "along [-101]": {"migration_barrier_eV": {"r²SCAN": 0.9, "PBEsol": 1.15, "RPBE": 0.88}}, "segregation_energy_eV_negative_if_bound": {"r²SCAN": -0.5, "PBEsol": -0.52, "RPBE": -0.48}, "easiest_top_over_the_lowest_state_in_the_perfect_crystal_eV": {"r²SCAN": 0.41, "PBEsol": 0.64, "RPBE": 0.4}, "easiest_direction_less_the_perfect_crystal_eV": {"r²SCAN": -0.01, "PBEsol": 0.33, "RPBE": 0.07}, "agreement": "In PBEsol and RPBE the migration barrier is higher along the boundary. In r²SCAN the difference is within 0.05 eV of zero. They span 0.34 eV, or 103% of the largest.", "with_the_segregation_energy_counted": {"about": "That difference plus the segregation energy is the change in the activation energy of the flux that this defect carries, while it's dilute and in equilibrium with the perfect crystal. A strongly bound one soon fills its sites, and then gains less. Another defect may carry more.", "easiest_direction_less_the_perfect_crystal_eV": {"r²SCAN": -0.51, "PBEsol": -0.19, "RPBE": -0.41}, "agreement": "The methods agree on the sign. In r²SCAN, PBEsol and RPBE that flux has a lower activation energy along the boundary. They span 0.32 eV, or 63% of the largest."}, "log10_rates": {"about": "The common logarithm of (kT/h) exp(−E/kT), per second, with that migration barrier as E. The prefactor is assumed, and entropies and correlation are left out, so it may be off by a few powers of ten. It's for a defect that is already there.", "at_100_C": {"easiest direction": {"r²SCAN": 0.7, "PBEsol": -2.6, "RPBE": 1.0, "spread": 3.6}, "perfect crystal": {"r²SCAN": 0.5, "PBEsol": 1.7, "RPBE": 2.0, "spread": 1.5}}, "at_400_C": {"easiest direction": {"r²SCAN": 6.4, "PBEsol": 4.5, "RPBE": 6.6, "spread": 2.1}, "perfect crystal": {"r²SCAN": 6.3, "PBEsol": 6.9, "RPBE": 7.1, "spread": 0.8}}}}, "structures": {"of": "P in place of Al, with one Al vacancy, at the boundary, relaxed in r²SCAN", "cell_A": [[9.0021, -3.8423, 0.0], [6.0014, 7.6847, 0.0], [0.0, 0.0, 26.5595]], "boundary_at_z_A": 13.28, "symbols": "Cu Cu Cu Cu Cu Cu Cu Cu Cu Cu Cu Cu Al Al Al Al Al Al Al Al Al Al Al Al Al Al Al Al Cu Cu Cu Cu Cu Cu Cu Cu Cu Cu Cu Cu Cu Cu Cu Cu Cu Cu Cu Cu Cu Cu Cu Cu Cu Cu Cu Cu Cu Cu Cu Cu Cu Cu Cu Cu Cu Cu Cu Cu Cu Cu Cu Cu Al Al Al Al Al Al Al Al Al Al Al Al Al Al Al Al Al Al Al Al Al Al Al Al Al Al Al Al Al Al Al Al Al Al Al Al Al Al Al Al Al Al Al Al Al Al Al Al Al Al Al Al Al Al Al Al Al Al Al Al Al Al Al Al Al Al Al Al Al Al Al Al Al Al Al Al Al Al Al Al Al Al Al Al Al Al Al Al Al Al Al Al Al Al P", "lowest_form_A": [[0.04, 6.2, 0.0], [-0.03, 0.06, 1.96], [-0.03, 0.06, 24.6], [6.04, 6.2, 0.0], [5.97, 0.06, 1.96], [5.97, 0.06, 24.6], [3.04, 10.04, 0.0], [2.97, 3.9, 1.96], [2.97, 3.9, 24.6], [9.04, 10.04, 0.0], [8.97, 3.9, 1.96], [8.97, 3.9, 24.6], [1.08, 3.94, 0.0], [-2.0, 4.81, 0.0], [-0.94, 2.45, 1.57], [-0.94, 2.45, 24.99], [7.08, 3.94, 0.0], [4.01, 4.81, 0.0], [5.07, 2.45, 1.57], [5.07, 2.45, 24.99], [4.08, 7.78, 0.0], [1.0, 8.65, 0.0], [2.07, 6.29, 1.57], [2.07, 6.29, 24.99], [10.08, 7.78, 0.0], [7.01, 8.65, 0.0], [8.07, 6.29, 1.57], [8.07, 6.29, 24.99], [-0.0, 1.58, 3.82], [0.0, 3.06, 5.72], [0.02, 4.54, 7.64], [0.0, 6.04, 9.5], [-0.0, 7.62, 11.33], [-0.08, 1.47, 13.22], [0.01, 7.65, 15.27], [0.01, 6.09, 17.09], [0.01, 4.6, 18.97], [0.0, 3.1, 20.85], [-0.0, 1.6, 22.74], [6.0, 1.58, 3.82], [6.01, 3.06, 5.72], [6.0, 4.55, 7.6], [5.98, 6.04, 9.49], [6.02, 7.62, 11.3], [5.97, 1.44, 13.26], [6.06, 7.68, 15.21], [6.0, 6.12, 17.08], [6.0, 4.61, 18.97], [6.0, 3.1, 20.85], [6.0, 1.6, 22.74], [3.0, 5.42, 3.82], [3.0, 6.91, 5.71], [2.99, 8.4, 7.58], [3.05, 9.89, 9.47], [3.03, 11.42, 11.32], [3.0, 5.38, 13.31], [3.01, 11.48, 15.25], [3.01, 9.95, 17.09], [3.0, 8.45, 18.97], [3.0, 6.94, 20.85], [3.0, 5.44, 22.74], [9.0, 5.42, 3.82], [9.0, 6.91, 5.71], [9.01, 8.41, 7.61], [9.0, 9.91, 9.52], [8.91, 11.38, 11.45], [8.95, 5.3, 13.29], [9.06, 11.47, 15.13], [9.01, 9.96, 17.02], [9.0, 8.47, 18.95], [9.0, 6.95, 20.85], [9.0, 5.44, 22.74], [-0.9, 5.42, 2.37], [0.96, 3.91, 3.52], [-2.04, 3.08, 4.18], [-0.94, 5.4, 5.39], [2.05, 4.56, 6.06], [-2.03, 3.07, 7.26], [0.98, 2.19, 7.92], [2.09, 4.57, 9.12], [-0.85, 3.61, 9.86], [1.01, 5.38, 11.81], [-1.02, 3.79, 13.43], [0.95, 5.23, 14.85], [1.0, 2.32, 15.4], [-0.92, 3.73, 16.75], [2.05, 4.6, 17.41], [0.97, 2.27, 18.61], [-2.04, 3.11, 19.31], [2.05, 4.6, 20.5], [-0.96, 5.44, 21.18], [-2.04, 3.09, 22.38], [0.96, 3.93, 23.05], [-0.91, 5.43, 24.19], [5.11, 5.42, 2.37], [6.97, 3.91, 3.52], [3.96, 3.07, 4.18], [5.05, 5.41, 5.38], [8.06, 4.56, 6.06], [3.97, 3.06, 7.27], [6.97, 2.21, 7.92], [8.04, 4.57, 9.12], [4.99, 3.72, 9.84], [6.9, 2.19, 10.91], [6.9, 5.19, 11.73], [4.88, 3.71, 13.23], [7.97, 2.89, 13.31], [6.92, 5.23, 14.85], [6.9, 2.25, 15.67], [5.03, 3.8, 16.76], [8.04, 4.62, 17.46], [6.96, 2.26, 18.65], [3.96, 3.11, 19.29], [8.04, 4.6, 20.5], [5.04, 5.45, 21.18], [3.96, 3.09, 22.38], [6.97, 3.93, 23.05], [5.1, 5.43, 24.19], [2.1, 9.27, 2.37], [3.96, 7.76, 3.52], [0.95, 6.91, 4.18], [2.05, 9.26, 5.38], [5.05, 8.41, 6.06], [0.96, 6.89, 7.26], [3.97, 6.06, 7.91], [5.06, 8.37, 9.07], [2.03, 7.56, 9.78], [3.87, 6.02, 10.96], [3.82, 8.94, 11.7], [1.91, 7.6, 13.42], [5.04, 6.73, 13.27], [3.96, 9.09, 14.86], [3.91, 6.12, 15.62], [2.03, 7.61, 16.77], [5.06, 8.46, 17.43], [3.96, 6.11, 18.63], [0.96, 6.94, 19.31], [5.04, 8.45, 20.51], [2.04, 9.29, 21.18], [0.96, 6.94, 22.38], [3.97, 7.77, 23.05], [2.1, 9.27, 24.19], [8.1, 9.27, 2.37], [9.97, 7.76, 3.52], [6.96, 6.92, 4.18], [8.06, 9.26, 5.38], [11.05, 8.41, 6.05], [6.96, 6.88, 7.24], [9.96, 6.06, 7.93], [11.06, 8.4, 9.11], [8.02, 7.58, 9.79], [9.92, 6.05, 10.91], [9.88, 9.0, 11.74], [7.91, 7.55, 13.25], [11.0, 6.69, 13.28], [9.88, 9.06, 14.75], [9.89, 6.11, 15.65], [8.02, 7.63, 16.78], [11.04, 8.46, 17.44], [9.97, 6.11, 18.64], [6.96, 6.96, 19.31], [11.04, 8.44, 20.5], [8.04, 9.29, 21.17], [6.96, 6.94, 22.38], [9.97, 7.77, 23.04], [8.1, 9.28, 24.19], [0.64, 2.98, 11.65]], "top_of_the_easiest_route_A": [[0.04, 6.2, 0.0], [-0.03, 0.06, 1.96], [-0.03, 0.06, 24.6], [6.04, 6.2, 0.0], [5.97, 0.06, 1.96], [5.97, 0.06, 24.6], [3.04, 10.04, 0.0], [2.97, 3.9, 1.96], [2.97, 3.9, 24.6], [9.04, 10.04, 0.0], [8.97, 3.9, 1.96], [8.97, 3.9, 24.6], [1.08, 3.94, 0.0], [-2.0, 4.81, 0.0], [-0.94, 2.45, 1.57], [-0.94, 2.45, 24.99], [7.08, 3.94, 0.0], [4.01, 4.81, 0.0], [5.07, 2.45, 1.57], [5.07, 2.45, 24.99], [4.08, 7.78, 0.0], [1.0, 8.65, 0.0], [2.07, 6.29, 1.57], [2.07, 6.29, 24.99], [10.08, 7.78, 0.0], [7.01, 8.65, 0.0], [8.07, 6.29, 1.57], [8.07, 6.29, 24.99], [-0.0, 1.59, 3.81], [0.0, 3.1, 5.69], [0.01, 4.61, 7.56], [0.05, 6.12, 9.47], [0.05, 7.64, 11.41], [-0.06, 1.74, 13.28], [0.04, 7.62, 15.15], [0.03, 6.1, 17.07], [0.02, 4.59, 18.99], [0.01, 3.09, 20.87], [0.0, 1.59, 22.75], [6.0, 1.59, 3.81], [6.0, 3.08, 5.69], [6.01, 4.59, 7.55], [6.0, 6.11, 9.43], [5.98, 7.65, 11.42], [6.49, 1.34, 13.33], [5.98, 7.66, 15.15], [6.0, 6.13, 17.13], [6.01, 4.59, 19.01], [6.01, 3.07, 20.87], [6.0, 1.59, 22.75], [3.0, 5.44, 3.81], [3.01, 6.94, 5.7], [3.03, 8.45, 7.59], [3.05, 9.94, 9.51], [2.99, 11.53, 11.32], [3.03, 5.24, 13.27], [2.97, 11.46, 15.24], [3.03, 9.91, 17.06], [3.02, 8.44, 18.97], [3.01, 6.93, 20.86], [3.0, 5.43, 22.74], [9.0, 5.43, 3.8], [9.0, 6.92, 5.68], [9.02, 8.43, 7.55], [9.01, 9.94, 9.42], [8.97, 11.49, 11.24], [9.12, 5.48, 13.27], [8.99, 11.51, 15.3], [9.03, 9.92, 17.13], [9.01, 8.43, 19.02], [9.01, 6.92, 20.88], [9.0, 5.43, 22.76], [-0.9, 5.43, 2.36], [0.96, 3.93, 3.5], [-2.04, 3.09, 4.18], [-0.94, 5.44, 5.35], [2.05, 4.6, 6.04], [-2.03, 3.1, 7.25], [0.97, 2.26, 7.89], [2.05, 4.61, 9.08], [-0.94, 3.75, 9.75], [0.96, 2.25, 10.9], [0.94, 5.21, 11.72], [2.41, 2.58, 13.27], [0.93, 5.19, 14.83], [0.94, 2.27, 15.66], [-0.96, 3.74, 16.81], [2.05, 4.6, 17.48], [0.97, 2.25, 18.67], [-2.03, 3.09, 19.32], [2.06, 4.58, 20.51], [-0.94, 5.43, 21.2], [-2.04, 3.08, 22.39], [0.97, 3.93, 23.06], [-0.9, 5.43, 24.2], [5.1, 5.43, 2.37], [6.96, 3.93, 3.5], [3.96, 3.09, 4.17], [5.05, 5.44, 5.36], [8.06, 4.58, 6.03], [3.96, 3.09, 7.21], [6.99, 2.25, 7.89], [8.09, 4.59, 9.03], [5.04, 3.76, 9.71], [7.06, 2.25, 10.85], [7.33, 5.58, 11.43], [7.28, 3.65, 13.28], [7.32, 5.58, 15.13], [7.02, 2.28, 15.68], [5.05, 3.82, 16.83], [8.08, 4.58, 17.53], [6.98, 2.24, 18.66], [3.97, 3.08, 19.34], [8.06, 4.57, 20.53], [5.04, 5.43, 21.2], [3.96, 3.08, 22.39], [6.96, 3.92, 23.07], [5.1, 5.43, 24.19], [2.1, 9.27, 2.37], [3.97, 7.77, 3.51], [0.96, 6.94, 4.17], [2.05, 9.28, 5.36], [5.06, 8.44, 6.04], [0.98, 6.94, 7.24], [3.98, 6.11, 7.9], [5.07, 8.44, 9.14], [2.05, 7.61, 9.78], [3.91, 6.13, 10.98], [3.83, 8.95, 11.79], [1.88, 7.48, 13.28], [5.41, 5.92, 13.27], [3.83, 8.96, 14.77], [3.92, 6.13, 15.55], [2.04, 7.59, 16.77], [5.07, 8.44, 17.43], [3.98, 6.1, 18.66], [0.98, 6.93, 19.32], [5.05, 8.43, 20.52], [2.05, 9.27, 21.19], [0.96, 6.93, 22.39], [3.97, 7.76, 23.05], [2.11, 9.27, 24.2], [8.1, 9.28, 2.37], [9.97, 7.76, 3.5], [6.96, 6.93, 4.17], [8.04, 9.28, 5.35], [11.06, 8.42, 6.03], [6.97, 6.93, 7.22], [10.0, 6.1, 7.9], [11.06, 8.44, 9.09], [8.06, 7.62, 9.72], [10.04, 6.11, 10.94], [10.88, 10.43, 12.22], [7.7, 7.64, 13.29], [10.41, 7.6, 13.2], [10.44, 9.54, 15.04], [10.02, 6.1, 15.58], [8.06, 7.62, 16.83], [11.06, 8.4, 17.52], [9.98, 6.08, 18.66], [6.97, 6.93, 19.35], [11.06, 8.41, 20.53], [8.05, 9.27, 21.21], [6.96, 6.92, 22.39], [9.97, 7.76, 23.06], [8.11, 9.27, 24.2], [-0.54, 4.02, 13.26]]}, "run_times": ["search for forms and paths on the learned potential PET-MAD (167 atoms): 7,324 s on 16 vCPUs (AMD EPYC).", "r²SCAN relaxations of forms, paths and saddles in the DFT code, 13 runs (167 atoms): 17 to 197 s each on one H100.", "force constants on the learned potential PET-MAD, from which DFT's optimiser starts, 8 runs (167 atoms): 63 to 236 s each on 8 vCPUs (AMD EPYC, Intel Xeon).", "search for forms and paths on the learned potential PET-MAD, 13 runs (95 to 167 atoms): 3 to 945 s each on 8 vCPUs (AMD EPYC, Intel Xeon).", "r²SCAN single point, with a search for lower electronic states, in the DFT code, 8 runs (167 atoms): 29 to 44 s each on one H100.", "PBEsol stresses of the perfect crystal, for its lattice, in the DFT code (6 atoms): 51 s on 16 vCPUs (AMD EPYC).", "PBEsol single point, with a search for lower electronic states, in the DFT code, 3 runs (167 atoms): 19 to 30 s each on one H100.", "RPBE stresses of the perfect crystal, for its lattice, in the DFT code (6 atoms): 49 s on 16 vCPUs (AMD EPYC).", "RPBE single point, with a search for lower electronic states, in the DFT code, 3 runs (167 atoms): 20 to 26 s each on one H100.", "r²SCAN single point, with a search for lower electronic states, in the DFT code (168 atoms): 33 s on one H200.", "PBEsol single point, with a search for lower electronic states, in the DFT code (168 atoms): 17 s on one H200.", "RPBE single point, with a search for lower electronic states, in the DFT code (168 atoms): 19 s on one H200.", "r²SCAN relaxations of forms, paths and saddles in the DFT code, 8 runs (95 atoms): 139 to 591 s each on 8 vCPUs (AMD EPYC, AMD EPYC 9755, Intel Xeon).", "r²SCAN single point, with a search for lower electronic states, in the DFT code, 7 runs (95 to 96 atoms): 247 to 473 s each on 8 vCPUs (AMD EPYC, AMD EPYC 9755).", "PBEsol single point, with a search for lower electronic states, in the DFT code, 3 runs (95 to 96 atoms): 120 to 130 s each on 8 vCPUs (AMD EPYC).", "RPBE single point, with a search for lower electronic states, in the DFT code, 3 runs (95 to 96 atoms): 129 to 149 s each on 8 vCPUs (AMD EPYC, AMD EPYC 9755)."]}